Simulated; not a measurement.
{"formula": "BiMoF6", "space_group": "R-3", "property": "magnetic ground state among collinear orders", "method": {"name": "r²SCAN+U (U = 2.7 eV on Mo)", "program": "dft", "known_error": "On oxides and halides with a U in our tests, it told rightly whether a magnet has a net moment or is an antiferromagnet in 158 of 184, missed measured ordered moments by 0.3 μB on average, and gave an order to 10 of 11 that really have none. Its competing phases and elements may have used one too. Put on one zero, their energies agreed within 0.13 meV per atom in nine of ten, but about one magnetic run in fifty ended in another state."}, "notes": ["The moments are spins alone, and a site's is that within a sphere whose radius is about 0.4 of its atom's shortest bond. That holds only a third to three quarters of a 4d or 5d ion's spin.", "The values with spin–orbit coupling rest on a further run, with no atom moved and the spins started along c. All the others leave it out.", "The gap in r²SCAN+U may be too narrow, but a U on Mo or W can also open a gap in a crystal that is really a metal."], "caution": "Some of these results are doubtful; see the notes after them.", "values": {"magnetic_order": "ferromagnetic", "kind_of_order_is_decided_in_this_method": false, "net_moment_μB_per_formula_unit": 3.0, "magnetisation_T": 0.27, "site_moments_μB": {"Mo": 1.77}, "with_spin_orbit": {"sizes_of_spin_moments_μB": {"Mo": 1.76}, "net_spin_moment_μB_per_formula_unit": 2.99}, "without_it_on_the_same_k_points": {"sizes_of_spin_moments_μB": {"Mo": 1.77}, "net_spin_moment_μB_per_formula_unit": 3.0}, "list_of_orders": [{"order": "parallel spins", "energy_meV_per_magnetic_atom": 0}, {"order": "spins opposed in none of the Mo–Mo pairs at 5.39 Å and all at 6.03 Å", "energy_meV_per_magnetic_atom": 0.3}, {"order": "spins opposed in 2/3 of the Mo–Mo pairs at 5.39 Å and 2/3 at 6.03 Å", "energy_meV_per_magnetic_atom": 0.4}, {"order": "spins opposed in 2/3 of the Mo–Mo pairs at 5.39 Å and 1/3 at 6.03 Å", "energy_meV_per_magnetic_atom": 0.4}]}, "structure": {"cell": {"a": 5.388, "c": 15.496}, "sites": [["Bi", "3a", 0, 0, 0], ["Mo", "3b", 0, 0, 0.5], ["F", "18f", 0.0208, 0.3648, 0.2465]], "relaxed_in": "r²SCAN+U (U = 2.7 eV on Mo)", "starting_structure": "a calculated one from the Alexandria database"}, "ground_state": {"method": "r²SCAN+U", "program": "dft", "energy_above_hull_meV_per_atom": 56}, "notes_on_the_results": {"notes": ["By their coarse meshes of k-points, the list's energies can be several meV off.", "The lowest orders that were compared lie within 1 meV per magnetic atom of each other, so in this method the crystal would order only below about 10 K, if at all, unless other pairs of spins couple more strongly.", "The magnetic order is undecided, since the lowest states are too close to rank with confidence. One of them has opposed spins and no net moment, and the values are for another.", "This is the lowest state found from five collinear starts. The list's distances and energies, per Mo, are from rougher runs with fewer k-points, on the structure relaxed from parallel spins. With the full k-points, and relaxed only where that promised a gain, the best other state lies 0.3 meV per Mo higher. The gap depends on the order: in r²SCAN+U and on the same k-points, another state, with opposed spins and no net moment, has a gap that is 0.25 eV wider. The list leaves out the state without moments, which lies at +3199."]}}